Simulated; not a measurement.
{"series": "on Si(100)-(2×1), with one H on each dimer atom: a precursor of Si binds at Si–H and loses NMe₂ as HNMe₂", "what_changes": "the rest of the precursor", "about": "These values are gathered from the members' own records, and the series may have further members that aren't given here. A pair of members is compared in the methods that have both. The methods disagree on it if two put it in opposite orders, each by more than any stated margin, and it's otherwise too close to tell if one is within that margin. Signs are counted likewise. A percentage is null where the mean size is within the margin. Agreement between methods doesn't show that they're right.", "quantities": [{"quantity": "the barrier from the lowest earlier minimum on the surface to the saddle, in eV", "methods_and_checks": ["Plane-wave PAW DFT on slabs in VASP 6.6.1, with no zero-point terms. A learned potential proposed the structures, r²SCAN+rVV10 converged them, and any other method is a single point on those. This sort of step hasn't been checked against measurements. Where 17 of our saddles' energies from the gas were set against experiments, mostly for small molecules on silicon and metals, r²SCAN+rVV10 was off by 0.38 eV on average (70% of their mean size), and too low in 16. On the same structures the error was 0.30 eV (55%) in rev-vdW-DF2, 0.28 eV (51%) in RPBE. These checks, and any counts of repeated searches, are from calculations in our DFT code, another code. On our DFT code's structures for 81 cases, VASP's barriers and energies differed from that code's by a mean 0.016 eV in r²SCAN+rVV10 (1.4% of their mean size), by 0.009 eV or less in HSE06-D3(BJ) and RPBE (under 1%), and by 0.031 eV in rev-vdW-DF2 (3%). In the 38 quickest of 64 cases that were repeated whole, r²SCAN+rVV10's values differed by a median 0.013 eV (1%). But three of those searches ended with another path or site, and had values up to fourfold, or 1.5 eV, apart. RPBE has no dispersion term, so can put a state that dispersion binds, as it does a large adsorbed molecule, far too high. The methods' agreement is therefore also counted without it. A value “on a cluster” is a hybrid's on the slab, corrected to the named method on a cluster that is cut from it, and so isn't independent of that hybrid's."], "members": [{"member": "Si(NMe₂)₄", "note": "Only a part of the step has a saddle."}, {"member": "SiH₂(NMe₂)₂", "note": "Its own record lists a doubt.", "r²SCAN+rVV10": 1.01, "CCSD(T) on a cluster": 1.11, "HSE06-D3(BJ)": 0.9, "rev-vdW-DF2": 0.92, "RPBE": 0.8, "ωB97M-V on a cluster": 1.11}, {"member": "SiH₃(NMe₂)", "r²SCAN+rVV10": 0.91, "CCSD(T) on a cluster": 1.03, "HSE06-D3(BJ)": 0.83, "rev-vdW-DF2": 0.83, "RPBE": 0.89, "ωB97M-V on a cluster": 1.03}, {"member": "SiMe(NMe₂)₃", "r²SCAN+rVV10": 1.53, "HSE06-D3(BJ)": 1.46, "rev-vdW-DF2": 1.4, "RPBE": 2.05, "ωB97M-V on a cluster": 1.64}], "agreement": {"margin": 0.03, "all methods but CCSD(T) on a cluster and RPBE and ωB97M-V on a cluster": {"on_each_member's_sign": {"agree": 3, "disagree": 0}, "on_each_pair's_order": {"agree": 3, "disagree": 0}}, "all methods": {"on_each_member's_sign": {"agree": 3, "disagree": 0}, "on_each_pair's_order": {"agree": 2, "disagree": 1}}, "HSE06-D3(BJ) against r²SCAN+rVV10": {"on_each_member's_sign": {"agree": 3, "disagree": 0}, "on_each_pair's_order": {"agree": 3, "disagree": 0}, "mean_difference": -0.0867, "mean_absolute_difference_as_percent_of_the_mean_size": 7.5, "mean_absolute_difference_in_changes_between_members_as_percent_of_their_mean_size": 6.5}, "rev-vdW-DF2 against r²SCAN+rVV10": {"on_each_member's_sign": {"agree": 3, "disagree": 0}, "on_each_pair's_order": {"agree": 3, "disagree": 0}, "mean_difference": -0.1, "mean_absolute_difference_as_percent_of_the_mean_size": 8.7, "mean_absolute_difference_in_changes_between_members_as_percent_of_their_mean_size": 8.1}, "RPBE against r²SCAN+rVV10": {"on_each_member's_sign": {"agree": 3, "disagree": 0}, "on_each_pair's_order": {"agree": 2, "disagree": 1}, "mean_difference": 0.0967, "mean_absolute_difference_as_percent_of_the_mean_size": 21.7, "mean_absolute_difference_in_changes_between_members_as_percent_of_their_mean_size": 117.7}, "ωB97M-V on a cluster against r²SCAN+rVV10": {"on_each_member's_sign": {"agree": 3, "disagree": 0}, "on_each_pair's_order": {"agree": 3, "disagree": 0}, "mean_difference": 0.11, "mean_absolute_difference_as_percent_of_the_mean_size": 9.6, "mean_absolute_difference_in_changes_between_members_as_percent_of_their_mean_size": 3.2}, "CCSD(T) on a cluster against r²SCAN+rVV10": {"on_each_member's_sign": {"agree": 2, "disagree": 0}, "on_each_pair's_order": {"agree": 1, "disagree": 0}, "mean_difference": 0.11, "mean_absolute_difference_as_percent_of_the_mean_size": 11.5, "mean_absolute_difference_in_changes_between_members_as_percent_of_their_mean_size": 20.0}}}, {"quantity": "the largest rise on the whole way from the reactants to the products, any desorption included, in eV", "methods_and_checks": ["Plane-wave PAW DFT on slabs in VASP 6.6.1, with no zero-point terms. A learned potential proposed the structures, r²SCAN+rVV10 converged them, and any other method is a single point on those. This sort of step hasn't been checked against measurements. Where 17 of our saddles' energies from the gas were set against experiments, mostly for small molecules on silicon and metals, r²SCAN+rVV10 was off by 0.38 eV on average (70% of their mean size), and too low in 16. On the same structures the error was 0.30 eV (55%) in rev-vdW-DF2, 0.28 eV (51%) in RPBE. These checks, and any counts of repeated searches, are from calculations in our DFT code, another code. On our DFT code's structures for 81 cases, VASP's barriers and energies differed from that code's by a mean 0.016 eV in r²SCAN+rVV10 (1.4% of their mean size), by 0.009 eV or less in HSE06-D3(BJ) and RPBE (under 1%), and by 0.031 eV in rev-vdW-DF2 (3%). In the 38 quickest of 64 cases that were repeated whole, r²SCAN+rVV10's values differed by a median 0.013 eV (1%). But three of those searches ended with another path or site, and had values up to fourfold, or 1.5 eV, apart. RPBE has no dispersion term, so can put a state that dispersion binds, as it does a large adsorbed molecule, far too high. The methods' agreement is therefore also counted without it. A value “on a cluster” is a hybrid's on the slab, corrected to the named method on a cluster that is cut from it, and so isn't independent of that hybrid's."], "members": [{"member": "Si(NMe₂)₄", "note": "Its own record lists a doubt. One of its bonds parts where no saddle was located, so its value may be too low.", "r²SCAN+rVV10": 1.86, "HSE06-D3(BJ)": 1.79, "rev-vdW-DF2": 1.69, "RPBE": 3.07, "ωB97M-V on a cluster": 1.94}, {"member": "SiH₂(NMe₂)₂", "note": "Its own record lists a doubt.", "r²SCAN+rVV10": 1.01, "CCSD(T) on a cluster": 1.11, "HSE06-D3(BJ)": 0.9, "rev-vdW-DF2": 0.92, "RPBE": 1.3, "ωB97M-V on a cluster": 1.11}, {"member": "SiH₃(NMe₂)", "r²SCAN+rVV10": 0.91, "CCSD(T) on a cluster": 1.03, "HSE06-D3(BJ)": 0.83, "rev-vdW-DF2": 0.83, "RPBE": 1.15, "ωB97M-V on a cluster": 1.03}, {"member": "SiMe(NMe₂)₃", "r²SCAN+rVV10": 1.53, "HSE06-D3(BJ)": 1.46, "rev-vdW-DF2": 1.4, "RPBE": 2.51, "ωB97M-V on a cluster": 1.64}], "agreement": {"margin": 0.03, "all methods but RPBE and ωB97M-V on a cluster and CCSD(T) on a cluster": {"on_each_member's_sign": {"agree": 4, "disagree": 0}, "on_each_pair's_order": {"agree": 6, "disagree": 0}}, "all methods": {"on_each_member's_sign": {"agree": 4, "disagree": 0}, "on_each_pair's_order": {"agree": 6, "disagree": 0}}, "HSE06-D3(BJ) against r²SCAN+rVV10": {"on_each_member's_sign": {"agree": 4, "disagree": 0}, "on_each_pair's_order": {"agree": 6, "disagree": 0}, "mean_difference": -0.0825, "mean_absolute_difference_as_percent_of_the_mean_size": 6.2, "mean_absolute_difference_in_changes_between_members_as_percent_of_their_mean_size": 3.9}, "rev-vdW-DF2 against r²SCAN+rVV10": {"on_each_member's_sign": {"agree": 4, "disagree": 0}, "on_each_pair's_order": {"agree": 6, "disagree": 0}, "mean_difference": -0.118, "mean_absolute_difference_as_percent_of_the_mean_size": 8.9, "mean_absolute_difference_in_changes_between_members_as_percent_of_their_mean_size": 9.2}, "RPBE against r²SCAN+rVV10": {"on_each_member's_sign": {"agree": 4, "disagree": 0}, "on_each_pair's_order": {"agree": 6, "disagree": 0}, "mean_difference": 0.68, "mean_absolute_difference_as_percent_of_the_mean_size": 51.2, "mean_absolute_difference_in_changes_between_members_as_percent_of_their_mean_size": 106.8}, "ωB97M-V on a cluster against r²SCAN+rVV10": {"on_each_member's_sign": {"agree": 4, "disagree": 0}, "on_each_pair's_order": {"agree": 6, "disagree": 0}, "mean_difference": 0.102, "mean_absolute_difference_as_percent_of_the_mean_size": 7.7, "mean_absolute_difference_in_changes_between_members_as_percent_of_their_mean_size": 3.9}, "CCSD(T) on a cluster against r²SCAN+rVV10": {"on_each_member's_sign": {"agree": 2, "disagree": 0}, "on_each_pair's_order": {"agree": 1, "disagree": 0}, "mean_difference": 0.11, "mean_absolute_difference_as_percent_of_the_mean_size": 11.5, "mean_absolute_difference_in_changes_between_members_as_percent_of_their_mean_size": 20.0}}}, {"quantity": "the saddle's energy from the gas, in eV", "methods_and_checks": ["Plane-wave PAW DFT on slabs in VASP 6.6.1, with no zero-point terms. A learned potential proposed the structures, r²SCAN+rVV10 converged them, and any other method is a single point on those. This sort of step hasn't been checked against measurements. Where 17 of our saddles' energies from the gas were set against experiments, mostly for small molecules on silicon and metals, r²SCAN+rVV10 was off by 0.38 eV on average (70% of their mean size), and too low in 16. On the same structures the error was 0.30 eV (55%) in rev-vdW-DF2, 0.28 eV (51%) in RPBE. These checks, and any counts of repeated searches, are from calculations in our DFT code, another code. On our DFT code's structures for 81 cases, VASP's barriers and energies differed from that code's by a mean 0.016 eV in r²SCAN+rVV10 (1.4% of their mean size), by 0.009 eV or less in HSE06-D3(BJ) and RPBE (under 1%), and by 0.031 eV in rev-vdW-DF2 (3%). In the 38 quickest of 64 cases that were repeated whole, r²SCAN+rVV10's values differed by a median 0.013 eV (1%). But three of those searches ended with another path or site, and had values up to fourfold, or 1.5 eV, apart. RPBE has no dispersion term, so can put a state that dispersion binds, as it does a large adsorbed molecule, far too high. The methods' agreement is therefore also counted without it. A value “on a cluster” is a hybrid's on the slab, corrected to the named method on a cluster that is cut from it, and so isn't independent of that hybrid's."], "members": [{"member": "Si(NMe₂)₄", "note": "Only a part of the step has a saddle."}, {"member": "SiH₂(NMe₂)₂", "note": "Its own record lists a doubt.", "r²SCAN+rVV10": 0.5, "CCSD(T) on a cluster": 0.49, "HSE06-D3(BJ)": 0.26, "rev-vdW-DF2": 0.4, "RPBE": 1.3, "ωB97M-V on a cluster": 0.48}, {"member": "SiH₃(NMe₂)", "r²SCAN+rVV10": 0.54, "CCSD(T) on a cluster": 0.57, "HSE06-D3(BJ)": 0.34, "rev-vdW-DF2": 0.44, "RPBE": 1.15, "ωB97M-V on a cluster": 0.57}, {"member": "SiMe(NMe₂)₃", "r²SCAN+rVV10": 0.97, "HSE06-D3(BJ)": 0.81, "rev-vdW-DF2": 0.84, "RPBE": 2.51, "ωB97M-V on a cluster": 1.02}], "agreement": {"margin": 0.03, "all methods but CCSD(T) on a cluster and RPBE and ωB97M-V on a cluster": {"on_each_member's_sign": {"agree": 3, "disagree": 0}, "on_each_pair's_order": {"agree": 3, "disagree": 0}}, "all methods": {"on_each_member's_sign": {"agree": 3, "disagree": 0}, "on_each_pair's_order": {"agree": 2, "disagree": 1}}, "HSE06-D3(BJ) against r²SCAN+rVV10": {"on_each_member's_sign": {"agree": 3, "disagree": 0}, "on_each_pair's_order": {"agree": 3, "disagree": 0}, "mean_difference": -0.2, "mean_absolute_difference_as_percent_of_the_mean_size": 29.9, "mean_absolute_difference_in_changes_between_members_as_percent_of_their_mean_size": 17.0}, "rev-vdW-DF2 against r²SCAN+rVV10": {"on_each_member's_sign": {"agree": 3, "disagree": 0}, "on_each_pair's_order": {"agree": 3, "disagree": 0}, "mean_difference": -0.11, "mean_absolute_difference_as_percent_of_the_mean_size": 16.4, "mean_absolute_difference_in_changes_between_members_as_percent_of_their_mean_size": 6.4}, "RPBE against r²SCAN+rVV10": {"on_each_member's_sign": {"agree": 3, "disagree": 0}, "on_each_pair's_order": {"agree": 2, "disagree": 1}, "mean_difference": 0.983, "mean_absolute_difference_as_percent_of_the_mean_size": 146.8, "mean_absolute_difference_in_changes_between_members_as_percent_of_their_mean_size": 197.9}, "ωB97M-V on a cluster against r²SCAN+rVV10": {"on_each_member's_sign": {"agree": 3, "disagree": 0}, "on_each_pair's_order": {"agree": 3, "disagree": 0}, "mean_difference": 0.02, "mean_absolute_difference_as_percent_of_the_mean_size": 5.0, "mean_absolute_difference_in_changes_between_members_as_percent_of_their_mean_size": 14.9}, "CCSD(T) on a cluster against r²SCAN+rVV10": {"on_each_member's_sign": {"agree": 2, "disagree": 0}, "on_each_pair's_order": {"agree": 1, "disagree": 0}, "mean_difference": 0.01, "mean_absolute_difference_as_percent_of_the_mean_size": 3.8, "mean_absolute_difference_in_changes_between_members_as_percent_of_their_mean_size": 100.0}}}, {"quantity": "the adsorption energy, in eV", "methods_and_checks": ["Plane-wave PAW DFT on slabs in VASP 6.6.1, with no zero-point terms. A learned potential proposed the structures, r²SCAN+rVV10 converged them, and any other method is a single point on those. This sort of step hasn't been checked against measurements. Where 17 of our saddles' energies from the gas were set against experiments, mostly for small molecules on silicon and metals, r²SCAN+rVV10 was off by 0.38 eV on average (70% of their mean size), and too low in 16. On the same structures the error was 0.30 eV (55%) in rev-vdW-DF2, 0.28 eV (51%) in RPBE. These checks, and any counts of repeated searches, are from calculations in our DFT code, another code. On our DFT code's structures for 81 cases, VASP's barriers and energies differed from that code's by a mean 0.016 eV in r²SCAN+rVV10 (1.4% of their mean size), by 0.009 eV or less in HSE06-D3(BJ) and RPBE (under 1%), and by 0.031 eV in rev-vdW-DF2 (3%). In the 38 quickest of 64 cases that were repeated whole, r²SCAN+rVV10's values differed by a median 0.013 eV (1%). But three of those searches ended with another path or site, and had values up to fourfold, or 1.5 eV, apart. RPBE has no dispersion term, so can put a state that dispersion binds, as it does a large adsorbed molecule, far too high. The methods' agreement is therefore also counted without it. A value “on a cluster” is a hybrid's on the slab, corrected to the named method on a cluster that is cut from it, and so isn't independent of that hybrid's."], "members": [{"member": "Si(NMe₂)₄", "note": "Its own record lists a doubt.", "r²SCAN+rVV10": -0.61, "HSE06-D3(BJ)": -0.69, "rev-vdW-DF2": -0.61, "RPBE": 0.44, "ωB97M-V on a cluster": -0.67}, {"member": "SiH₂(NMe₂)₂", "note": "Its own record lists a doubt.", "r²SCAN+rVV10": -0.51, "CCSD(T) on a cluster": -0.62, "HSE06-D3(BJ)": -0.64, "rev-vdW-DF2": -0.53, "RPBE": 0.49, "ωB97M-V on a cluster": -0.63}, {"member": "SiH₃(NMe₂)", "r²SCAN+rVV10": -0.37, "CCSD(T) on a cluster": -0.46, "HSE06-D3(BJ)": -0.49, "rev-vdW-DF2": -0.39, "RPBE": 0.26, "ωB97M-V on a cluster": -0.46}, {"member": "SiMe(NMe₂)₃", "r²SCAN+rVV10": -0.56, "HSE06-D3(BJ)": -0.65, "rev-vdW-DF2": -0.56, "RPBE": 0.46, "ωB97M-V on a cluster": -0.62}], "agreement": {"margin": 0.03, "all methods but RPBE and ωB97M-V on a cluster and CCSD(T) on a cluster": {"on_each_member's_sign": {"agree": 4, "disagree": 0}, "on_each_pair's_order": {"agree": 5, "disagree": 0, "too_close_to_tell": 1}}, "all methods": {"on_each_member's_sign": {"agree": 0, "disagree": 4}, "on_each_pair's_order": {"agree": 1, "disagree": 3, "too_close_to_tell": 2}}, "HSE06-D3(BJ) against r²SCAN+rVV10": {"on_each_member's_sign": {"agree": 4, "disagree": 0}, "on_each_pair's_order": {"agree": 5, "disagree": 0, "too_close_to_tell": 1}, "mean_difference": -0.105, "mean_absolute_difference_as_percent_of_the_mean_size": 20.5, "mean_absolute_difference_in_changes_between_members_as_percent_of_their_mean_size": 23.4}, "rev-vdW-DF2 against r²SCAN+rVV10": {"on_each_member's_sign": {"agree": 4, "disagree": 0}, "on_each_pair's_order": {"agree": 5, "disagree": 0, "too_close_to_tell": 1}, "mean_difference": -0.01, "mean_absolute_difference_as_percent_of_the_mean_size": 2.0, "mean_absolute_difference_in_changes_between_members_as_percent_of_their_mean_size": 10.4}, "RPBE against r²SCAN+rVV10": {"on_each_member's_sign": {"agree": 0, "disagree": 4}, "on_each_pair's_order": {"agree": 1, "disagree": 3, "too_close_to_tell": 2}, "mean_difference": 0.925, "mean_absolute_difference_as_percent_of_the_mean_size": 180.5, "mean_absolute_difference_in_changes_between_members_as_percent_of_their_mean_size": 166.2}, "ωB97M-V on a cluster against r²SCAN+rVV10": {"on_each_member's_sign": {"agree": 4, "disagree": 0}, "on_each_pair's_order": {"agree": 5, "disagree": 0, "too_close_to_tell": 1}, "mean_difference": -0.0825, "mean_absolute_difference_as_percent_of_the_mean_size": 16.1, "mean_absolute_difference_in_changes_between_members_as_percent_of_their_mean_size": 27.3}, "CCSD(T) on a cluster against r²SCAN+rVV10": {"on_each_member's_sign": {"agree": 2, "disagree": 0}, "on_each_pair's_order": {"agree": 1, "disagree": 0}, "mean_difference": -0.1, "mean_absolute_difference_as_percent_of_the_mean_size": 22.7, "mean_absolute_difference_in_changes_between_members_as_percent_of_their_mean_size": 14.3}}}, {"quantity": "the reaction energy, in eV", "methods_and_checks": ["Plane-wave PAW DFT on slabs in VASP 6.6.1, with no zero-point terms. A learned potential proposed the structures, r²SCAN+rVV10 converged them, and any other method is a single point on those. This sort of step hasn't been checked against measurements. Where 17 of our saddles' energies from the gas were set against experiments, mostly for small molecules on silicon and metals, r²SCAN+rVV10 was off by 0.38 eV on average (70% of their mean size), and too low in 16. On the same structures the error was 0.30 eV (55%) in rev-vdW-DF2, 0.28 eV (51%) in RPBE. These checks, and any counts of repeated searches, are from calculations in our DFT code, another code. On our DFT code's structures for 81 cases, VASP's barriers and energies differed from that code's by a mean 0.016 eV in r²SCAN+rVV10 (1.4% of their mean size), by 0.009 eV or less in HSE06-D3(BJ) and RPBE (under 1%), and by 0.031 eV in rev-vdW-DF2 (3%). In the 38 quickest of 64 cases that were repeated whole, r²SCAN+rVV10's values differed by a median 0.013 eV (1%). But three of those searches ended with another path or site, and had values up to fourfold, or 1.5 eV, apart. RPBE has no dispersion term, so can put a state that dispersion binds, as it does a large adsorbed molecule, far too high. The methods' agreement is therefore also counted without it. A value “on a cluster” is a hybrid's on the slab, corrected to the named method on a cluster that is cut from it, and so isn't independent of that hybrid's."], "members": [{"member": "Si(NMe₂)₄", "note": "Its own record lists a doubt.", "r²SCAN+rVV10": 0.1, "HSE06-D3(BJ)": -0.16, "rev-vdW-DF2": -0.01, "RPBE": 0.92, "ωB97M-V on a cluster": 0.08}, {"member": "SiH₂(NMe₂)₂", "note": "Its own record lists a doubt.", "r²SCAN+rVV10": 0.24, "CCSD(T) on a cluster": 0.21, "HSE06-D3(BJ)": 0.02, "rev-vdW-DF2": 0.17, "RPBE": 0.41, "ωB97M-V on a cluster": 0.24}, {"member": "SiH₃(NMe₂)", "r²SCAN+rVV10": 0.09, "CCSD(T) on a cluster": 0.09, "HSE06-D3(BJ)": -0.09, "rev-vdW-DF2": 0.04, "RPBE": 0.09, "ωB97M-V on a cluster": 0.11}, {"member": "SiMe(NMe₂)₃", "r²SCAN+rVV10": 0.12, "HSE06-D3(BJ)": -0.14, "rev-vdW-DF2": 0.03, "RPBE": 0.83, "ωB97M-V on a cluster": 0.1}], "agreement": {"margin": 0.03, "all methods but RPBE and ωB97M-V on a cluster and CCSD(T) on a cluster": {"on_each_member's_sign": {"agree": 0, "disagree": 3, "too_close_to_tell": 1}, "on_each_pair's_order": {"agree": 3, "disagree": 0, "too_close_to_tell": 3}}, "all methods": {"on_each_member's_sign": {"agree": 0, "disagree": 3, "too_close_to_tell": 1}, "on_each_pair's_order": {"agree": 1, "disagree": 5}}, "HSE06-D3(BJ) against r²SCAN+rVV10": {"on_each_member's_sign": {"agree": 0, "disagree": 3, "too_close_to_tell": 1}, "on_each_pair's_order": {"agree": 3, "disagree": 0, "too_close_to_tell": 3}, "mean_difference": -0.23, "mean_absolute_difference_as_percent_of_the_mean_size": 167.3, "mean_absolute_difference_in_changes_between_members_as_percent_of_their_mean_size": 59.6}, "rev-vdW-DF2 against r²SCAN+rVV10": {"on_each_member's_sign": {"agree": 2, "disagree": 0, "too_close_to_tell": 2}, "on_each_pair's_order": {"agree": 3, "disagree": 0, "too_close_to_tell": 3}, "mean_difference": -0.08, "mean_absolute_difference_as_percent_of_the_mean_size": 58.2, "mean_absolute_difference_in_changes_between_members_as_percent_of_their_mean_size": 42.6}, "RPBE against r²SCAN+rVV10": {"on_each_member's_sign": {"agree": 4, "disagree": 0}, "on_each_pair's_order": {"agree": 1, "disagree": 2, "too_close_to_tell": 3}, "mean_difference": 0.425, "mean_absolute_difference_as_percent_of_the_mean_size": 309.1, "mean_absolute_difference_in_changes_between_members_as_percent_of_their_mean_size": 638.3}, "ωB97M-V on a cluster against r²SCAN+rVV10": {"on_each_member's_sign": {"agree": 4, "disagree": 0}, "on_each_pair's_order": {"agree": 3, "disagree": 0, "too_close_to_tell": 3}, "mean_difference": -0.005, "mean_absolute_difference_as_percent_of_the_mean_size": 10.9, "mean_absolute_difference_in_changes_between_members_as_percent_of_their_mean_size": 29.8}, "CCSD(T) on a cluster against r²SCAN+rVV10": {"on_each_member's_sign": {"agree": 2, "disagree": 0}, "on_each_pair's_order": {"agree": 1, "disagree": 0}, "mean_difference": -0.015, "mean_absolute_difference_as_percent_of_the_mean_size": 9.1, "mean_absolute_difference_in_changes_between_members_as_percent_of_their_mean_size": 20.0}}}]}